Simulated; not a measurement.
{"formula": "V2PdPt", "space_group": "Cmmm", "property": "electric field gradients and quadrupole couplings", "method": {"name": "r²SCAN", "program": "our DFT code", "known_error": "These runs use our DFT code's usual PAW data, as the ground state did."}, "notes": ["The gradients are for atoms at rest. Vzz is the tensor's principal value of largest size. A coupling is the size of eQVzz/h, for the isotope's tabulated quadrupole moment Q (Stone, IAEA, INDC(NDS)-0833, 2021).", "Spin–orbit coupling is left out, which can move the gradients at and beside Pt. In our tests it moved some heavy elements' by next to nothing, and Bi's in Bi₂Se₃ by over half.", "We haven't compared a gradient at Pt with measurement, so the known error doesn't cover it.", "The gradients are those of the magnetic state, whose order, uneven filling of the orbitals or slight distortion can give a site a gradient or an asymmetry that the structure's symmetry forbids. Where it makes a site's atoms differ, the largest is given. An NQR line leaves out the hyperfine field of that order, which would split it.", "The remaining notes are on the crystal's structure and ground state.", "r²SCAN can give a metal moments that are too large, or that the real one lacks, and can choose the wrong order."], "caution": "Some of these results are doubtful; see the notes after them.", "values": {"sites": {"V": {"Vzz_1e21_V_per_m2": 2.76, "asymmetry": 0.14, "isotope": "51V", "quadrupole_coupling_size_MHz": 3.47, "highest_NQR_line_MHz": 0.742}, "Pd": {"Vzz_1e21_V_per_m2": -2.48, "asymmetry": 0.56, "isotope": "105Pd", "quadrupole_coupling_size_MHz": 39.6, "highest_NQR_line_MHz": 11.3}, "Pt": {"Vzz_1e21_V_per_m2": 4.8, "asymmetry": 0.14, "Vzz_axis": "along a (towards a neighbouring Pd)"}}}, "structure": {"cell": {"a": 5.425, "b": 7.725, "c": 2.713}, "sites": [["V", "4e", 0.25, 0.25, 0], ["Pd", "2c", 0.5, 0, 0.5], ["Pt", "2d", 0, 0, 0.5]], "relaxed_in": "r²SCAN", "starting_structure": "a calculated one from the Alexandria database"}, "ground_state": {"method": "r²SCAN", "program": "our DFT code", "energy_above_hull_meV_per_atom": 60, "magnetic_order": "antiferromagnetic"}, "notes_on_the_results": {"notes": ["By Löwdin's projections in our DFT code, Pt's d orbitals hold 8.89 electrons, and dxy + dx²−y² − (dxz + dyz)/2 − dz² is −0.03, with z along the axis of Vzz. These counts move charge from anions to cations, so they compare only between sites with like neighbours, and to about 0.03 electron. A positive imbalance makes Vzz more positive, but uneven p orbitals, which aren't counted, often outweigh it.", "The gradient at Pd and Pt is what is left of large parts that cancel. In our repeats of gradients over 0.3 × 10²¹ V/m² that passed our other checks, our DFT code's and VASP's sizes differed by over a quarter at 3 of 36 sites of Pd.", "At V and Pd, a coarser mesh of k-points may change the gradient by up to a quarter, or by 0.04 × 10²¹ V/m² where it is small."]}, "run_times": {"this_property": ["Our DFT code, r²SCAN single point with electric field gradients (8 atoms, 15×15×15 k-mesh, spin-polarised): 1.8 min on 16 vCPUs (Intel Xeon).", "Our DFT code, r²SCAN single point with electric field gradients on a coarser k-mesh as a check (8 atoms, 12×12×12 k-mesh, spin-polarised): 56 s on 16 vCPUs (Intel Xeon).", "Our DFT code, r²SCAN single point (8 atoms, 1,944 k-points, spin-polarised): 60 s on 16 vCPUs (AMD EPYC).", "Together these used 60 vCPU-minutes."]}}